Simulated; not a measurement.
{"formula": "Li5PuO5", "space_group": "C2/m", "property": "magnetic ground state among collinear orders", "method": {"name": "r²SCAN", "program": "dft", "known_error": "On compounds of Ce, Yb and the actinides in our tests, it told rightly whether a magnet has a net moment or is an antiferromagnet in 29 of 41, and gave moments to 30 of 43 that have no magnetic order."}, "notes": ["The moments are spins alone, and a site's is that within a sphere whose radius is about 0.4 of its atom's shortest bond.", "A label such as O2 counts that element's sites, in the structure's order.", "The values with spin–orbit coupling rest on a further run, with no atom moved and the spins started along c. All the others leave it out. A small change in an actinide's spin doesn't show that the coupling matters little.", "A partly filled 5f shell has several states in r²SCAN, and a calculation can end in one that is up to 0.1 eV per atom above the lowest, with another gap and another ranking of the magnetic orders.", "The moments on plutonium are the spins alone, without the orbital moment, which opposes the spin and is usually as large or larger. The real moments on plutonium, and their order, may be quite different, or they may vanish.", "r²SCAN puts the filled 5f levels of plutonium too high and the empty ones too low, so the real gap may be much wider than r²SCAN's, as it was by 1.5 to 2 eV in our tests of three dioxides."], "caution": "Some of these results are doubtful; see the notes after them.", "values": {"magnetic_order": "antiferromagnetic", "kind_of_order_is_decided_in_this_method": true, "net_moment_μB_per_formula_unit": 0.0, "site_moments_μB": {"Pu": [2.7, -2.7], "O2": [0.04, -0.04], "O3": [0.05, -0.05]}, "with_spin_orbit": {"sizes_of_spin_moments_μB": {"Pu": 2.5}}, "without_it_on_the_same_k_points": {"sizes_of_spin_moments_μB": {"Pu": 2.7}}, "list_of_orders": [{"order": "the ground state's order (spins opposed in all of the Pu–Pu pairs at 4.33 Å, half at 5.40 Å and none at 6.00 Å)", "energy_meV_per_magnetic_atom": -15.2}, {"order": "spins opposed in all of the Pu–Pu pairs at 4.33 Å, half at 5.40 Å and all at 6.00 Å", "energy_meV_per_magnetic_atom": -14.6}, {"order": "parallel spins", "energy_meV_per_magnetic_atom": 0}, {"order": "spins opposed in none of the Pu–Pu pairs at 4.33 Å, none at 5.40 Å and all at 6.00 Å", "energy_meV_per_magnetic_atom": 0.3}]}, "structure": {"cell": {"a": 9.888, "b": 4.33, "c": 6, "beta": 111.04}, "sites": [["Li", "2a", 0, 0, 0], ["Li", "4i", 0.287, 0, 0.1601], ["Li", "4i", 0.3138, 0, 0.6376], ["Pu", "2c", 0, 0, 0.5], ["O", "2d", 0, 0.5, 0.5], ["O", "4i", 0.149, 0, 0.3185], ["O", "4i", 0.1709, 0, 0.824]], "relaxed_in": "r²SCAN", "starting_structure": "a calculated one from the Alexandria database"}, "ground_state": {"method": "r²SCAN", "program": "dft", "energy_above_hull_meV_per_atom": 17}, "notes_on_the_results": {"notes": ["By their coarse meshes of k-points, the list's energies can be several meV off.", "Spins are opposed in all of the Pu–Pu pairs at 4.33 Å and in half at 5.40 Å. The spins form alternating (110) layers, 3.9 Å apart. The pairs that O bridges at over 140° are Pu–O–Pu at 4.33 Å (180°), all opposed.", "This is the lowest state found from seven collinear starts. The list's distances and energies, per Pu, are from rougher runs with fewer k-points, on the structure relaxed from parallel spins. With the full k-points, and relaxed only where that promised a gain, this state lies 14.9 meV per Pu below parallel spins. Relaxing this order promised next to no gain, so its structure is the one to which the parallel start relaxed. The list leaves out further states, from +0.4 up."]}}